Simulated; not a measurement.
{"formula": "BaThBr6", "space_group": "Pmma", "property": "Seebeck coefficient against doping and temperature", "of": {"carriers": "holes"}, "method": {"name": "Boltzmann equation at a constant relaxation time, on HSE06's bands with spin–orbit coupling", "program": "The DFT code and BoltzTraP2 26.3.1", "known_error": "In our only tests with gaps over 1 eV in r²SCAN, on three oxides and TiCoSb, whose gaps reach 2.2 eV, it fell short of all 14 measured coefficients, typically by a third. Our tests had bands that were fitted to HSE06's levels at fewer k-points. Our checks add no k-points between the lines that a note describes, so a value can occasionally be off by several times what they show, above all where many bands cross near an edge, as in a supercell."}, "notes": ["Each mass is that of one parabolic band with as many holes and the same conductivity or Seebeck coefficient.", "The values without an axis are for grains of all orientations side by side.", "While one sign of carrier conducts, the coefficient depends on how the relaxation time changes with energy, and not on its length. The second set of values has scattering in proportion to the density of states, which in doped crystals missed measurements by more, nearly always falling short, and sometimes had the wrong sign.", "The highest power factor is sought among the dopings of 10¹⁷ to 10²¹ per cm³ that give the coefficient the carriers' own sign, and leave the Fermi level within 0.5 eV of the gap.", "Doping only moves the Fermi level in the static crystal's bands, which is crude at 10²¹ per cm³. Phonon drag and polarons are left out, and whether the crystal can be so doped or so heated isn't calculated.", "The remaining notes are on the crystal's structure and ground state.", "The gap of a halide in r²SCAN+rVV10 is typically 25 to 35% too narrow, by our tests.", "With spin–orbit coupling a gap in r²SCAN+rVV10 is usually too narrow, so it needn't be nearer the real one than the gap without."], "values": {"net_doping_per_cm3": [1e+18, 1e+19, 1e+20, 1e+21], "seebeck_coefficient_microvolt_per_K": {"300 K": [584, 387, 202, 68], "600 K": [692, 494, 299, 127], "900 K": [749, 550, 354, 168]}, "seebeck_coefficient_with_scattering_by_density_of_states_microvolt_per_K": {"300 K": [508, 312, 129, 1], "600 K": [616, 418, 223, 58], "900 K": [679, 481, 284, 104]}, "seebeck_coefficient_by_axis_microvolt_per_K": {"a": {"300 K": [584, 388, 204, 57], "600 K": [688, 490, 296, 122], "900 K": [747, 549, 352, 167]}, "b": {"300 K": [641, 444, 256, 117], "600 K": [749, 551, 355, 168], "900 K": [788, 589, 391, 195]}, "c": {"300 K": [565, 368, 180, 27], "600 K": [654, 456, 260, 79], "900 K": [710, 511, 314, 129]}}, "conductivity_over_relaxation_time_1e18_per_ohm_m_s": {"300 K": [0.013, 0.13, 1.2, 6.9], "600 K": [0.0078, 0.078, 0.75, 5.5], "900 K": [0.0055, 0.055, 0.53, 4.4]}, "conductivity_over_relaxation_time_by_axis_1e18_per_ohm_m_s": {"a": {"300 K": [0.0088, 0.087, 0.79, 4.6], "600 K": [0.0052, 0.052, 0.49, 3.5], "900 K": [0.0036, 0.036, 0.35, 2.8]}, "b": {"300 K": [0.0077, 0.077, 0.79, 7.9], "600 K": [0.0075, 0.075, 0.74, 7.1], "900 K": [0.0065, 0.065, 0.65, 6.1]}, "c": {"300 K": [0.023, 0.23, 2.0, 8.3], "600 K": [0.011, 0.11, 1.0, 5.8], "900 K": [0.0063, 0.063, 0.6, 4.2]}}, "fermi_level_below_the_valence_band_top_eV": {"300 K": [-0.11, -0.05, 0.01, 0.12], "600 K": [-0.3, -0.18, -0.06, 0.09], "900 K": [-0.51, -0.34, -0.15, 0.04]}, "conductivity_mass_in_electron_masses": {"300 K": [2.1, 2.1, 2.4, 4.1], "600 K": [3.6, 3.6, 3.8, 5.1], "900 K": [5.2, 5.2, 5.3, 6.4]}, "seebeck_mass_in_electron_masses": {"300 K": [2.0, 2.0, 2.1, 2.3], "600 K": [2.3, 2.3, 2.3, 2.4], "900 K": [2.4, 2.4, 2.4, 2.4]}, "highest_power_factor_over_relaxation_time_1e10_W_per_m_K2_s": {"300 K": 5.1, "600 K": 9.7, "900 K": 12}, "doping_at_that_power_factor_per_cm3": {"300 K": 2e+20, "600 K": 5e+20, "900 K": 9e+20}, "seebeck_coefficient_at_that_power_factor_microvolt_per_K": {"300 K": 156, "600 K": 174, "900 K": 179}, "gap_of_these_bands_eV": 3.87}, "structure": {"cell": {"a": 9.434, "b": 4.545, "c": 11.584}, "sites": [["Ba", "2e", 0.25, 0, 0.2472], ["Th", "2f", 0.25, 0.5, 0.7682], ["Br", "2e", 0.25, 0, 0.5899], ["Br", "2f", 0.25, 0.5, 0.0405], ["Br", "4i", 0.0717, 0, 0.8622], ["Br", "4j", 0.0366, 0.5, 0.3497]], "relaxed_in": "r²SCAN+rVV10", "starting_structure": "a calculated one from the Materials Project"}, "ground_state": {"method": "r²SCAN+rVV10", "program": "dft", "energy_above_hull_meV_per_atom": 45, "magnetic_order": "none"}, "notes_on_the_results": {"notes": ["HSE06's levels were calculated at every k-point. A rough fit to them, from r²SCAN's bands, served only to choose the first of those k-points.", "The bands have a gap of 3.87 eV, against a gap of 2.80 eV in r²SCAN with spin–orbit coupling. HSE06 places f bands only roughly, so these results would be unreliable if the narrow f bands of Th lay near a band edge, which this calculation doesn't tell.", "Within 0.3 eV of their top, the valence bands have maxima at Γ (one valley), at Γ (one valley, 0.11 eV lower), at the zone-boundary point k = (0, 0, 0.5) (one valley, 0.12 eV lower), at a point near k = (0, 0, 0.17) (2 valleys, 0.19 eV lower) and further off at other points. Here k is in the reciprocal axes of the conventional cell. Valleys with a barrier of under 15 meV between them count as one. Where two bands cross, the interpolation can make the crossing look like a valley.", "The sums count the calculated bands' states within 1.2 eV of the band edges, with BoltzTraP2's limit on the Fermi function's argument (fd._FD_XMAX) set to 60. For the second set, our script finds the mean squared velocity at each energy in bins of 0.005 meV, on up to eight randomly shifted k-meshes.", "BoltzTraP2 interpolated the bands from 252 k-points that symmetry leaves distinct, and misses further points near the edges by about 1 meV. The crystal's lattice planes lie up to 11.6 Å apart, so each k-point near a band edge was put on a line of 16 across the zone, at right angles to those planes. As a check, the sums were repeated with lines of half as many, and with a Fourier series that is smoother from one line to the next, each time with other random shifts. That changes the given tables of Seebeck coefficients and conductivities by 2% or less, with a coefficient's size taken as at least 86 μV/K and at most 500."]}, "run_times": {"this_property": ["r²SCAN single point, 2 runs (16 atoms): 12 s (20 k-points) and 25 s (84 k-points) on 4 vCPUs (AMD EPYC).", "r²SCAN single point with band energies, 2 runs (16 atoms, 20 k-points): 8 s (bands at 26 k-points) and 18 s (bands at 55 k-points) on 16 vCPUs (AMD EPYC).", "r²SCAN+SOC single point with band energies, 4 runs (16 atoms, 20 k-points): from 13 s (bands at 6 k-points) to 54 s (bands at 52 k-points) on 16 vCPUs (AMD EPYC), summing to 2.1 min.", "Gaussian-process model of a hybrid's correction to the bands, 4 runs: 1 to 3 s each on 4 vCPUs (AMD EPYC), summing to 7 s.", "HSE06+SOC single point with band energies, 3 runs (16 atoms, 8 k-points, light settings): from 2.4 min (bands at 12 k-points) to 3.4 min (bands at 18 k-points) on 16 vCPUs, summing to 8.5 min.", "HSE06+SOC single point with band energies, 3 runs (16 atoms, 8 k-points, light settings): from 20 min (bands at 73 k-points) to 33 min (bands at 102 k-points) on 16 vCPUs (Intel Xeon), summing to 85 min.", "BoltzTraP2, band interpolation and Boltzmann transport, 3 runs (16 atoms, 25 bands): from 18 s (140 irreducible k-points) to 22 s (252 irreducible k-points) on 4 vCPUs (Intel Xeon), summing to 60 s.", "BoltzTraP2, band interpolation and search for valleys (16 atoms, 25 bands, 49 irreducible k-points): 2 s on 4 vCPUs (Intel Xeon).", "Together these used 26 vCPU-hours."]}}